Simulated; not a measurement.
{"series": "Na through sheets with a divacancy", "what_changes": "the sheet", "about": "These values are gathered from the members' own records, and the series may have further members that aren't given here. A pair of members is compared in the methods that have both. The methods disagree on it if two put it in opposite orders, each by more than any stated margin, and it's otherwise too close to tell if one is within that margin. Signs are counted likewise. A percentage is null where the mean size is within the margin. Agreement between methods doesn't show that they're right.", "quantities": [{"quantity": "the barrier for one neutral atom to pass through, from where it lands on the upper face (0 where it falls into the opening; a low one can hide a deep trap, as it leaves out the energy to get away), in eV", "methods_and_checks": ["Plane-wave PAW DFT in our DFT code, on a neutral, free-standing sheet. r²SCAN+rVV10 (in TaS₂ and NbS₂, rev-vdW-DF2) relaxed the minima and paths, which the learned potential PET-MAD-S 1.6 proposed, and the other functionals are single points at its structures. The barriers are unchecked, as we found no measured one for a metal's passage through a known opening. Against related measurements, mostly on supported sheets or bulk crystals, r²SCAN+rVV10 missed two of our marks. Taking a top under the free atom's energy plus 0.3 eV as passable, it gave 4 of 5 reported outcomes (3 of them inferred with DFT's help), but not the only one that was blocked, Au at bilayer silica. For K on graphene it gave a binding 46% (0.46 eV) stronger, and a height just over 7% lower, than those on graphite, against marks of 25% and 7%. It met our marks on 6 bond lengths in graphene's holes (1.2% off on average; 4 are EXAFS fits of N-doped carbon powders) and on adatoms' sites and magnetism (5 of 6 right, but not Co's site). The search can miss a lower path or minimum. A second one, with other random starts and twice the effort, moved 5 of 58 random cases' barriers by over 0.1 eV: one down by 0.4 eV (53%), and four up by 8 to 14%. Another learned potential led DFT to a barrier over 0.1 eV lower in 2 of 27 (by 4 to 5%), and to such a deeper minimum in 1 of 28 (by 7% of its binding). Cells about twice as large moved 10 barriers by 0.05 eV on average (1.5% of their mean, but 45% of the smallest), and their binding energies by up to 7%, though the cases that depend most on the k-mesh weren't among them. In 4 cases VASP, on the same structures, differed by up to 0.02 eV in the barrier (at most 8%) and up to 0.13 eV in the binding energy (29% of that one)."], "members": [{"member": "graphene", "r²SCAN+rVV10": 4.07, "HSE06+rVV10": 4.24, "rev-vdW-DF2": 4.53, "RPBE": 4.99}, {"member": "monolayer h-BN", "note": "In r²SCAN+rVV10 the opening holds the atom 3.6 eV more tightly than the perfect sheet does, so getting away costs more than passing.", "r²SCAN+rVV10": 2.11, "HSE06+rVV10": 2.18, "rev-vdW-DF2": 2.09, "RPBE": 2.16}], "agreement": {"margin": 0.1, "all methods": {"on_each_member's_sign": {"agree": 2, "disagree": 0}, "on_each_pair's_order": {"agree": 1, "disagree": 0}}, "HSE06+rVV10 against r²SCAN+rVV10": {"on_each_member's_sign": {"agree": 2, "disagree": 0}, "on_each_pair's_order": {"agree": 1, "disagree": 0}, "mean_difference": 0.12, "mean_absolute_difference_as_percent_of_the_mean_size": 3.9, "mean_absolute_difference_in_changes_between_members_as_percent_of_their_mean_size": 5.1}, "rev-vdW-DF2 against r²SCAN+rVV10": {"on_each_member's_sign": {"agree": 2, "disagree": 0}, "on_each_pair's_order": {"agree": 1, "disagree": 0}, "mean_difference": 0.22, "mean_absolute_difference_as_percent_of_the_mean_size": 7.8, "mean_absolute_difference_in_changes_between_members_as_percent_of_their_mean_size": 24.5}, "RPBE against r²SCAN+rVV10": {"on_each_member's_sign": {"agree": 2, "disagree": 0}, "on_each_pair's_order": {"agree": 1, "disagree": 0}, "mean_difference": 0.485, "mean_absolute_difference_as_percent_of_the_mean_size": 15.7, "mean_absolute_difference_in_changes_between_members_as_percent_of_their_mean_size": 44.4}}}, {"quantity": "the atom's binding energy in the deepest minimum that was found at the opening with the sheet's atoms in their places, from the free atom (positive where it binds), in eV", "methods_and_checks": ["Plane-wave PAW DFT in our DFT code, on a neutral, free-standing sheet. r²SCAN+rVV10 (in TaS₂ and NbS₂, rev-vdW-DF2) relaxed the minima and paths, which the learned potential PET-MAD-S 1.6 proposed, and the other functionals are single points at its structures. The barriers are unchecked, as we found no measured one for a metal's passage through a known opening. Against related measurements, mostly on supported sheets or bulk crystals, r²SCAN+rVV10 missed two of our marks. Taking a top under the free atom's energy plus 0.3 eV as passable, it gave 4 of 5 reported outcomes (3 of them inferred with DFT's help), but not the only one that was blocked, Au at bilayer silica. For K on graphene it gave a binding 46% (0.46 eV) stronger, and a height just over 7% lower, than those on graphite, against marks of 25% and 7%. It met our marks on 6 bond lengths in graphene's holes (1.2% off on average; 4 are EXAFS fits of N-doped carbon powders) and on adatoms' sites and magnetism (5 of 6 right, but not Co's site). The search can miss a lower path or minimum. A second one, with other random starts and twice the effort, moved 5 of 58 random cases' barriers by over 0.1 eV: one down by 0.4 eV (53%), and four up by 8 to 14%. Another learned potential led DFT to a barrier over 0.1 eV lower in 2 of 27 (by 4 to 5%), and to such a deeper minimum in 1 of 28 (by 7% of its binding). Cells about twice as large moved 10 barriers by 0.05 eV on average (1.5% of their mean, but 45% of the smallest), and their binding energies by up to 7%, though the cases that depend most on the k-mesh weren't among them. In 4 cases VASP, on the same structures, differed by up to 0.02 eV in the barrier (at most 8%) and up to 0.13 eV in the binding energy (29% of that one)."], "members": [{"member": "graphene", "r²SCAN+rVV10": 2.03, "HSE06+rVV10": 1.95, "rev-vdW-DF2": 1.77, "RPBE": 1.51}, {"member": "monolayer h-BN", "r²SCAN+rVV10": 3.71, "HSE06+rVV10": 3.65, "rev-vdW-DF2": 3.57, "RPBE": 3.28}], "agreement": {"margin": 0.1, "all methods": {"on_each_member's_sign": {"agree": 2, "disagree": 0}, "on_each_pair's_order": {"agree": 1, "disagree": 0}}, "HSE06+rVV10 against r²SCAN+rVV10": {"on_each_member's_sign": {"agree": 2, "disagree": 0}, "on_each_pair's_order": {"agree": 1, "disagree": 0}, "mean_difference": -0.07, "mean_absolute_difference_as_percent_of_the_mean_size": 2.4, "mean_absolute_difference_in_changes_between_members_as_percent_of_their_mean_size": 1.2}, "rev-vdW-DF2 against r²SCAN+rVV10": {"on_each_member's_sign": {"agree": 2, "disagree": 0}, "on_each_pair's_order": {"agree": 1, "disagree": 0}, "mean_difference": -0.2, "mean_absolute_difference_as_percent_of_the_mean_size": 7.0, "mean_absolute_difference_in_changes_between_members_as_percent_of_their_mean_size": 7.1}, "RPBE against r²SCAN+rVV10": {"on_each_member's_sign": {"agree": 2, "disagree": 0}, "on_each_pair's_order": {"agree": 1, "disagree": 0}, "mean_difference": -0.475, "mean_absolute_difference_as_percent_of_the_mean_size": 16.6, "mean_absolute_difference_in_changes_between_members_as_percent_of_their_mean_size": 5.4}}}]}